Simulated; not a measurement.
{"formula": "Ca2MnBr6", "space_group": "P-31m", "property": "magnetic ground state among collinear orders", "method": {"name": "r²SCAN+U+rVV10 (U = 1.7 eV on Mn)", "program": "dft", "known_error": "On oxides and halides with a U in our tests, it told rightly whether a magnet has a net moment or is an antiferromagnet in 158 of 184, missed measured ordered moments by 0.3 μB on average, and gave an order to 10 of 11 that really have none. Its competing phases and elements may have used any of our builds. Put on one zero, their energies agreed within 0.13 meV per atom in nine of ten, but about one magnetic run in fifty ended in another state."}, "notes": ["The moments are spins alone, and a site's is that within a sphere whose radius is about 0.4 of its atom's shortest bond.", "In our tests on five chlorides and bromides, the gap in r²SCAN with a U was up to 1.5 eV too narrow."], "caution": "Some of these results are doubtful; see the notes after them.", "values": {"magnetic_order": "antiferromagnetic", "kind_of_order_is_decided_in_this_method": false, "net_moment_μB_per_formula_unit": 0.0, "site_moments_μB": {"Mn": [4.58, -4.58]}, "list_of_orders": [{"order": "the ground state's order (spins opposed in all of the Mn–Mn pairs at 6.30 Å and none at 7.09 Å)", "energy_meV_per_magnetic_atom": -0.4}, {"order": "spins opposed in none of the Mn–Mn pairs at 6.30 Å and 2/3 at 7.09 Å", "energy_meV_per_magnetic_atom": -0.3}, {"order": "spins opposed in all of the Mn–Mn pairs at 6.30 Å and 2/3 at 7.09 Å", "energy_meV_per_magnetic_atom": -0.3}, {"order": "parallel spins", "energy_meV_per_magnetic_atom": 0}]}, "structure": {"cell": {"a": 7.089, "c": 6.297}, "sites": [["Ca", "2c", "1/3", "2/3", 0], ["Mn", "1a", 0, 0, 0], ["Br", "6k", 0.3153, 0, 0.2464]], "relaxed_in": "r²SCAN+U+rVV10 (U = 1.7 eV on Mn)", "starting_structure": "a guess, made by putting other elements into another crystal's structure, and relaxing or resizing it with learned potentials"}, "ground_state": {"method": "r²SCAN+U+rVV10", "program": "dft", "energy_above_hull_meV_per_atom": 11}, "notes_on_the_results": {"notes": ["By their coarse meshes of k-points, the list's energies can be several meV off.", "The lowest orders that were compared lie within 1 meV per magnetic atom of each other, so in this method the crystal would order only below about 10 K, if at all, unless other pairs of spins couple more strongly.", "The magnetic order is undecided, since the lowest states are too close to rank with confidence. One of them has a net moment of 5.0 μB per formula unit, and the values are for another. Spins are opposed in all of the Mn–Mn pairs at 6.30 Å and in none at 7.09 Å. The spins form alternating (001) layers, 6.3 Å apart. With its spins parallel, the net moment is 5.00 μB per formula unit, which counts the spin outside the spheres too.", "This is the lowest state found from eight collinear starts. The list's distances and energies, per Mn, are from rougher runs with fewer k-points, on the structure relaxed from parallel spins. With the full k-points, and relaxed only where that promised a gain, this state lies 0.4 meV per Mn below parallel spins. Relaxing this order promised next to no gain, so its structure is the one to which the parallel start relaxed. The gap depends on the order: in r²SCAN+U+rVV10 and on the same k-points, another state, with a net moment of 5.0 μB per formula unit, has a gap that is 0.18 eV narrower."]}}